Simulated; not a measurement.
{"material": "amorphous Zr₆₃La₃₇ oxide", "family": "amorphous high-κ oxides", "design": {"base": "La", "second": "Zr", "second_percent": 63, "third": null, "third_percent": 0, "fourth": null, "fourth_percent": 0, "nitrogen": 0}, "nominal_atomic_percent": {"La": 13.14, "O": 64.48, "Zr": 22.38}, "method": "One cell of this glass, which learned potentials quenched from the melt and DFT then relaxed. One cell's values scatter about the glass's. Springs kept the hot anions from pairing. So fast a quench leaves more disorder than a real glass has, and the composition may really crystallise or unmix. VASP then calculated the cells in r²SCAN+rVV10 at one k-point, without spin. A cell counts as relaxed if no force is over 0.15 eV/Å. A learned potential proposes how the ions follow a strain or a field, and directions in which it slides are pinned. That can leave one cell's modulus a fifth too high. The moduli are Voigt's averages, an upper bound. Neighbours are counted within 1.32 times the cation's usual distance to its three nearest anions, and their means are over the cations. The mean bond length averages each kind of bond's median. The formation energy is from the elements' crystals and molecules, whose runs had their own cutoff and k-meshes, with no correction. The electrons' responses are plain r²SCAN's. The spectrum is of independent electrons on a finer mesh, with the empty bands raised by HSE06's shift. Tauc's line is fitted where α is 30,000 to 200,000 per cm, and no gap is given where it ends well below the cells' lowest transitions. The index is at 633 nm, from ε∞ in a finite field, with that spectrum's dispersion.", "check_against_measurements": {"summary": "Against measurements on dense films and bulk glasses of oxides and oxynitrides, this method's mean error, and its root-mean-square error in a change, were: density 1% low and 5% (45 cases); Young's modulus 18% low and 21% (29 cases); index 1% high and 3% (34 cases); dielectric constant κ 3% low and 37% (76 cases); Tauc gap 13% low and 23% (31 cases, and 1 with no value). Over amorphous materials of all sorts, they were 1% high and 2% for 50 bond lengths, and 1% high and 13% for 53 coordination numbers. No formation energy or thermal conductivity was compared.", "properties": {"density": {"bar": "met", "least_change_taken_as_resolved": "12%"}, "Young's modulus": {"bar": "missed, with an error in a change of 21% (23% among films), against a bar of 11% and 64% for predicting no change", "least_change_taken_as_resolved": "26%"}, "refractive index": {"bar": "missed, with an error in a change of 4.1% among films, against a bar of 3.5% and 19% for predicting no change", "least_change_taken_as_resolved": "7%"}, "dielectric constant κ": {"bar": "missed, with an error in a change of 37% (45% among films), against a bar of 15% and 90% for predicting no change", "least_change_taken_as_resolved": "57%"}, "Tauc gap": {"bar": "missed, with an error in a change of 23%, against a bar of 9% and 39% for predicting no change", "least_change_taken_as_resolved": "26%"}, "mean bond length": {"bar": "missed, with an error in a change of 2.7% among films, against a bar of 2% and 22% for predicting no change", "least_change_taken_as_resolved": "4%"}, "mean coordination number": {"bar": "missed, with an error in a change of 13% (15% among films), against a bar of 10% and 69% for predicting no change", "least_change_taken_as_resolved": "17%"}}}, "known_limit": "In the comparison with measurements, five of nine films with much La or Zr had a calculated κ of 1.6 to 1.8 times the measured one, though two of LaLuO₃ had a third too little. So a rise in κ that comes from adding either may not be real.", "atoms_in_the_cell": {"La": 12, "O": 62, "Zr": 22}, "density_g_per_cm3": 5.432, "youngs_modulus_gpa": 95.953, "mean_coordination": 6.235, "mean_bond_length_angstrom": 2.237, "formation_energy_ev_per_atom": -3.702, "static_dielectric_constant": 23.216, "refractive_index": 2.069, "tauc_gap_ev": 5.4, "bulk_modulus_gpa": 103.291, "shear_modulus_gpa": 35.666, "electronic_dielectric_constant": 4.145, "hse06_gap_between_levels_at_gamma_ev": 5.281, "failures": [], "structure_from_the_learned_potential": {"cubic_cell_side_angstrom": 11.257, "positions_angstrom": {"La": [[0.74, 2.299, 1.245], [4.011, 2.318, 6.965], [5.45, 10.885, 4.269], [1.727, 10.841, 4.555], [2.892, 10.253, 1.344], [7.438, 5.492, 9.733], [7.729, 2.602, 7.216], [5.754, 11.233, 9.2], [6.964, 8.29, 6.43], [2.953, 6.981, 9.995], [11.179, 4.702, 9.689], [0.626, 7.508, 3.506]], "O": [[7.495, 1.163, 0.36], [10.859, 7.35, 6.984], [5.457, 4.272, 3.113], [5.995, 3.925, 6.163], [2.265, 8.19, 5.564], [4.459, 4.289, 8.674], [0.082, 10.77, 6.285], [10.033, 0.349, 0.262], [3.427, 0.614, 3.112], [1.762, 1.942, 7.789], [10.058, 8.78, 9.746], [2.895, 5.054, 6.134], [9.306, 5.114, 8.092], [4.305, 5.322, 0.047], [10.015, 3.324, 0.261], [0.845, 6.715, 10.895], [3.269, 2.819, 4.849], [0.276, 11.172, 8.758], [8.346, 0.366, 9.158], [9.572, 0.663, 3.449], [0.362, 2.547, 5.323], [7.54, 10.009, 4.79], [0.347, 5.536, 5.362], [10.35, 6.481, 2.112], [4.82, 8.833, 5.308], [0.852, 0.216, 2.423], [1.886, 3.474, 10.674], [7.211, 4.224, 0.687], [6.664, 6.892, 0.235], [2.465, 6.035, 3.665], [8.222, 6.531, 5.377], [9.335, 1.288, 6.024], [2.689, 8.913, 3.207], [6.911, 9.638, 10.576], [10.603, 9.517, 3.957], [7.528, 3.128, 9.45], [6.444, 6.404, 7.87], [5.981, 1.15, 7.187], [9.408, 5.883, 11.042], [4.005, 1.702, 9.416], [9.084, 9.165, 1.061], [2.02, 0.701, 0.021], [2.264, 3.467, 2.589], [4.766, 2.65, 0.952], [5.078, 7.302, 2.388], [5.473, 6.314, 5.135], [3.722, 7.157, 7.633], [5.506, 9.456, 7.792], [5.944, 1.675, 3.327], [1.628, 8.555, 8.086], [3.424, 11.079, 6.077], [5.336, 10.123, 2.052], [3.364, 10.41, 8.898], [0.445, 8.916, 1.453], [10.789, 3.803, 2.954], [10.184, 2.466, 8.639], [7.633, 5.767, 2.746], [4.111, 8.698, 11.201], [1.582, 5.649, 8.546], [9.134, 9.449, 6.94], [8.764, 3.98, 5.377], [8.293, 3.174, 2.851]], "Zr": [[1.772, 4.194, 4.502], [6.79, 2.418, 1.663], [3.836, 3.455, 10.502], [8.917, 1.997, 10.332], [10.987, 9.276, 7.907], [11.173, 1.42, 7.221], [9.365, 10.575, 5.246], [9.79, 2.558, 4.218], [2.152, 0.604, 9.345], [4.029, 2.527, 2.998], [3.6, 9.279, 7.118], [9.188, 4.808, 1.724], [9.743, 5.732, 6.296], [1.657, 6.665, 6.844], [6.941, 4.997, 4.508], [8.833, 10.198, 10.529], [3.915, 7.461, 4.075], [10.483, 7.587, 0.365], [5.868, 8.695, 0.802], [5.75, 5.565, 1.506], [4.847, 5.512, 7.052], [10.394, 10.488, 2.077]]}}, "structure_relaxed_by_dft": {"cubic_cell_side_angstrom": 11.256, "positions_angstrom": {"La": [[0.748, 2.312, 1.227], [4.022, 2.328, 6.953], [5.416, 10.879, 4.272], [1.712, 10.96, 4.565], [2.856, 10.224, 1.352], [7.438, 5.5, 9.738], [7.729, 2.596, 7.235], [5.748, 11.2, 9.163], [6.953, 8.276, 6.391], [2.963, 6.966, 9.991], [11.174, 4.709, 9.704], [0.602, 7.542, 3.545]], "O": [[7.515, 1.174, 0.383], [10.864, 7.359, 6.948], [5.466, 4.252, 3.098], [6.003, 3.914, 6.158], [2.276, 8.165, 5.578], [4.455, 4.291, 8.655], [0.074, 10.764, 6.297], [10.049, 0.369, 0.269], [3.424, 0.615, 3.081], [1.774, 1.925, 7.754], [10.068, 8.79, 9.747], [2.907, 5.033, 6.111], [9.316, 5.135, 8.12], [4.323, 5.315, 0.02], [10.021, 3.335, 0.271], [0.855, 6.734, 10.882], [3.253, 2.78, 4.834], [0.278, 11.176, 8.768], [8.354, 0.378, 9.157], [9.557, 0.67, 3.446], [0.378, 2.503, 5.301], [7.521, 10.028, 4.793], [0.343, 5.507, 5.373], [10.362, 6.492, 2.123], [4.823, 8.811, 5.307], [0.841, 0.254, 2.42], [1.892, 3.45, 10.636], [7.221, 4.226, 0.701], [6.662, 6.891, 0.237], [2.442, 6.038, 3.659], [8.218, 6.508, 5.379], [9.33, 1.29, 6.033], [2.669, 8.923, 3.24], [6.909, 9.669, 10.595], [10.595, 9.537, 3.965], [7.539, 3.137, 9.468], [6.442, 6.404, 7.871], [5.982, 1.141, 7.158], [9.413, 5.904, 11.058], [4.031, 1.693, 9.399], [9.099, 9.178, 1.062], [2.048, 0.696, 0.025], [2.263, 3.467, 2.579], [4.779, 2.651, 0.942], [5.047, 7.285, 2.378], [5.473, 6.291, 5.118], [3.714, 7.136, 7.634], [5.494, 9.416, 7.792], [5.938, 1.67, 3.342], [1.628, 8.536, 8.086], [3.44, 11.064, 6.056], [5.32, 10.1, 2.067], [3.339, 10.402, 8.877], [0.455, 8.943, 1.464], [10.781, 3.8, 2.949], [10.205, 2.476, 8.665], [7.63, 5.787, 2.745], [4.104, 8.703, 11.18], [1.575, 5.628, 8.535], [9.12, 9.431, 6.934], [8.776, 3.971, 5.411], [8.258, 3.216, 2.914]], "Zr": [[1.768, 4.186, 4.493], [6.793, 2.427, 1.683], [3.852, 3.444, 10.483], [8.928, 2.003, 10.348], [10.985, 9.267, 7.898], [11.169, 1.416, 7.236], [9.346, 10.581, 5.251], [9.787, 2.56, 4.223], [2.158, 0.616, 9.34], [4.028, 2.525, 2.987], [3.584, 9.26, 7.109], [9.194, 4.832, 1.732], [9.745, 5.725, 6.311], [1.651, 6.644, 6.841], [6.967, 4.967, 4.5], [8.836, 10.212, 10.537], [3.899, 7.448, 4.071], [10.499, 7.603, 0.369], [5.856, 8.693, 0.799], [5.748, 5.565, 1.504], [4.855, 5.508, 7.036], [10.387, 10.503, 2.081]]}}, "run_times": ["melt and quench on the learned potential PET-MAD-S 1.6 (with VASP's single points, to correct its pressure), 4 runs (96 to 104 atoms): 6,472 to 9,981 s each on 4 vCPUs (AMD EPYC).", "r²SCAN+rVV10 relaxation in VASP, 6 runs (96 to 104 atoms): 359 to 1,430 s each on 16 vCPUs (AMD EPYC, Intel Xeon).", "r²SCAN response to a field in VASP, 4 runs (96 to 104 atoms): 2,506 to 5,222 s each on 16 vCPUs (AMD EPYC).", "r²SCAN+rVV10 force constants in VASP, 4 runs (96 to 104 atoms): 618 to 1,223 s each on 16 vCPUs (AMD EPYC, Intel Xeon).", "r²SCAN+rVV10 elastic constants in VASP, 6 runs (96 to 104 atoms): 937 to 2,438 s each on 16 vCPUs (AMD EPYC, Intel Xeon).", "HSE06 levels in VASP, 4 runs (96 to 104 atoms): 256 to 657 s each on 16 vCPUs (AMD EPYC, Intel Xeon).", "r²SCAN optical spectrum in VASP, 4 runs (96 to 104 atoms): 748 to 2,890 s each on 16 vCPUs (AMD EPYC, Intel Xeon).", "r²SCAN response to a field in VASP (again, by damped steps, as the Born charges had missed their sum rule) (101 atoms): 6,075 s on 16 vCPUs (AMD EPYC).", "melt and quench on the learned potential PET-MAD-S 1.6, 2 runs (104 atoms): 6,436 to 8,698 s each on 4 vCPUs (AMD EPYC)."]}